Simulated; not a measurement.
{"formula": "Pt3Zn2Al", "space_group": "Cmmm", "property": "optical response and colour of a metal", "method": {"name": "r²SCAN", "program": "dft", "known_error": "In our tests on 21 metals, its reflectance near 633 nm missed the measured one by 4 percentage points in the median, but by 19 to 28 in copper, TiN and AuAl₂, and in an earlier test by 38 in VN."}, "notes": ["The spectrum is that of independent particles, without local fields or spin–orbit coupling. The free electrons' damping isn't calculated, but taken as 0.1 eV. The transitions between bands are smeared by 0.1 eV, and their lifetimes, which would smooth peaks and dips, are left out.", "A reflectance is a flat surface's at normal incidence, and the colour is that of its mirror reflection in daylight. They and ε are means over polarisations. The film is free-standing and has that mean ε, and the sunlight is AM1.5G. The sphere is far smaller than the wavelength, and a value for a range is a mean over photon energy.", "The lowest plasmon is taken as the first energy at which ε₁ rises through zero with an ε₂ under 2, or under 5 if that zero is sharp. The strongest peak of energy loss can lie far higher. Over 8 eV ε₁ often grazes zero, so the plasmon can be many eV wide, and another zero could have counted. Its energy hasn't been tested against measurement."], "values": {"unscreened_plasma_energy_of_free_electrons_eV": 7.31, "least_unscreened_plasma_energy_over_polarisations_eV": 5.99, "polarisation_of_plasmon_and_onset": "along c", "lowest_plasmon_eV": 18.19, "interband_onset_eV": null, "reflectance_percent": {"450 nm": 44, "550 nm": 51, "633 nm": 59, "650 nm": 60}, "permittivity_at_633_nm": {"ε1": -5.4, "ε2": 11}, "interband_ε2": {"0.5 eV": 15, "0.75 eV": 11, "1 eV": 13, "1.25 eV": 14, "1.5 eV": 13, "2 eV": 10, "3 eV": 12, "5 eV": 6.2}, "plasmonic_quality_−ε1/ε2_at_633_nm": 0.49, "colour_CIELAB": {"L*": 77, "a*": 4, "b*": 8, "C*": 9}, "sunlight_absorbed_by_an_opaque_piece_percent": 35, "daylight_through_a_10_nm_film_percent": 38, "width_of_hyperbolic_range_eV": 0.0, "absorption_of_a_small_sphere_in_water_um2_per_um3": {"400 to 700 nm": 20, "700 to 1350 nm": 5.7}, "mean_interband_ε2_from_800_to_2500_nm": 13}, "structure": {"cell": {"a": 4.014, "b": 12.06, "c": 7.04}, "sites": [["Pt", "4k", 0, 0, 0.2505], ["Pt", "8n", 0, 0.3322, 0.2615], ["Zn", "2b", 0.5, 0, 0], ["Zn", "2c", 0.5, 0, 0.5], ["Zn", "4i", 0, 0.1687, 0], ["Al", "4j", 0, 0.1631, 0.5]], "relaxed_in": "r²SCAN", "starting_structure": "a calculated one from the Alexandria database"}, "ground_state": {"method": "r²SCAN", "program": "dft", "energy_above_hull_meV_per_atom": 4, "magnetic_order": "none"}, "notes_on_the_results": {"notes": ["The free electrons' plasma energy is 7.31 eV (6.3 along a, 6.0 along b and 9.2 along c). The plasmon is given for light polarised along c, where the crystal conducts best. That polarisation's ε₁ first rises through zero at 4.97 eV, but with an ε₂ of 4.6 that is too damped to count as a plasmon. With such a loss a zero counts only if its width is under a fifth of its energy, and this one's width is 2.43 eV. The lowest zero that is sharp, or has little loss, is the plasmon at 18.19 eV.", "Up to 8 eV, the mean ε₂ of the transitions between bands has local peaks of 14 at 1.3 eV and 12 at 3.1 eV. For light polarised along c, the ε₂ of the transitions between bands is already over 1 at 0.3 eV, the lowest energy that is looked at, so no onset is given. A clear window, in which it stays under 1 just above the plasmon, is looked for only where the plasmon lies under 5 eV.", "At 633 nm, by axis, ε is −1.1 + 13i along a, −1.1 + 13i along b and −14 + 7.0i along c. Depending on the polarisation, it reflects 48% along a, 49% along b and 80% along c, a contrast of 32 points.", "The absorption of a small sphere of it in water has no strong, clear peak between 0.5 and 5 eV, but rises to 62 μm² per μm³ by 5 eV. The sphere's plasmon needs ε₁ near −3.5 and a small ε₂.", "From 2.14 eV to 3.98 eV, ε₁ is negative for one polarisation and positive for another, and that is the widest of several such stretches. But to count as hyperbolic it has to be larger in size than ε₂ in both, and no such range is 0.05 eV wide. Within that stretch it comes nearest at 2.68 eV, where ε is 3.4 + 12i along a, 3.3 + 12i along b and −3.5 + 8.1i along c."]}, "run_times": {"this_property": ["r²SCAN single point with independent-particle optics (12 atoms, 384 k-points, 166 bands, k·p interpolation between the k-points): 3.9 min on 4 vCPUs (AMD EPYC)."]}}